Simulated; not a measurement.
{"formula": "Y3Zn2Al", "space_group": "P-3m1", "property": "optical response and colour of a metal", "method": {"name": "r²SCAN", "program": "dft", "known_error": "In our tests on 21 metals, its reflectance near 633 nm missed the measured one by 4 percentage points in the median, but by 19 to 28 in copper, TiN and AuAl₂, and in an earlier test by 38 in VN."}, "notes": ["The spectrum is that of independent particles, without local fields or spin–orbit coupling. The free electrons' damping isn't calculated, but taken as 0.1 eV. The transitions between bands are smeared by 0.1 eV, and their lifetimes, which would smooth peaks and dips, are left out.", "A reflectance is a flat surface's at normal incidence, and the colour is that of its mirror reflection in daylight. They and ε are means over polarisations. The film is free-standing and has that mean ε, and the sunlight is AM1.5G. The sphere is far smaller than the wavelength, and a value for a range is a mean over photon energy.", "The lowest plasmon is taken as the first energy at which ε₁ rises through zero with an ε₂ under 2, or under 5 if that zero is sharp. The strongest peak of energy loss can lie far higher. Over 8 eV ε₁ often grazes zero, so the plasmon can be many eV wide, and another zero could have counted. Its energy hasn't been tested against measurement."], "structure": {"cell": {"a": 5.068, "c": 12.407}, "sites": [["Y", "2c", 0, 0, 0.2472], ["Y", "2d", "1/3", "2/3", 0.0803], ["Y", "2d", "1/3", "2/3", 0.5831], ["Zn", "1a", 0, 0, 0], ["Zn", "1b", 0, 0, 0.5], ["Zn", "2d", "1/3", "2/3", 0.8324], ["Al", "2d", "1/3", "2/3", 0.3329]], "relaxed_in": "r²SCAN", "starting_structure": "a calculated one from the Alexandria database"}, "values": {"unscreened_plasma_energy_of_free_electrons_eV": 3.17, "least_unscreened_plasma_energy_over_polarisations_eV": 3.1, "polarisation_of_plasmon_and_onset": "none, as they are those of the mean ε", "lowest_plasmon_eV": 12.94, "interband_onset_eV": null, "reflectance_percent": {"450 nm": 53, "550 nm": 54, "633 nm": 52, "650 nm": 53}, "permittivity_at_633_nm": {"ε1": 3.8, "ε2": 22}, "interband_ε2": {"0.5 eV": 17, "0.75 eV": 8.3, "1 eV": 9.4, "1.25 eV": 23, "1.5 eV": 26, "2 eV": 22, "3 eV": 15, "5 eV": 4.4}, "colour_CIELAB": {"L*": 78, "a*": -1, "b*": 1, "C*": 1}, "sunlight_absorbed_by_an_opaque_piece_percent": 47, "daylight_through_a_10_nm_film_percent": 21, "width_of_hyperbolic_range_eV": 0.0, "absorption_of_a_small_sphere_in_water_um2_per_um3": {"400 to 700 nm": 14, "700 to 1350 nm": 4.3}, "mean_interband_ε2_from_800_to_2500_nm": 16}, "ground_state": {"method": "r²SCAN", "program": "dft", "energy_above_hull_meV_per_atom": 5, "magnetic_order": "none"}, "notes_on_the_results": {"notes": ["The free electrons' plasma energy is 3.17 eV (3.1 across c and 3.3 along c). The mean ε₁ first rises through zero at 0.82 eV, but with an ε₂ of 9.8 that is too damped to count as a plasmon. The lowest zero that is sharp, or has little loss, is the plasmon at 12.94 eV.", "Up to 8 eV, the mean ε₂ of the transitions between bands has local peaks of 26 at 1.5 eV and 6.5 at 6.6 eV. It is already over 1 at 0.3 eV, the lowest energy that is looked at, so no onset is given. A clear window, in which it stays under 1 just above the plasmon, is looked for only where the plasmon lies under 5 eV.", "Between 0.5 and 5 eV, a small sphere of it in water absorbs with its most prominent peak at 0.80 eV, where its cross-section for each volume is 8.2 μm² per μm³ and ε is −2.9 + 9.6i for the polarisation that absorbs most. By 5 eV that cross-section has risen further, to 118. The sphere's plasmon needs ε₁ near −3.5 and a small ε₂."]}, "run_times": {"this_property": ["r²SCAN single point with independent-particle optics (12 atoms, 243 k-points, 169 bands, k·p interpolation between the k-points): 2.0 min on 4 vCPUs (AMD EPYC)."]}}